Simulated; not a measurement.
{"material": "amorphous Zn₆₂In₃₈ oxide", "family": "amorphous oxide semiconductors", "design": {"base": "Zn", "second": "In", "second_percent": 38, "third": null, "third_percent": 0, "fourth": null, "fourth_percent": 0}, "nominal_atomic_percent": {"In": 17.35, "O": 54.34, "Zn": 28.31}, "method": "One cell of this glass, which learned potentials quenched from the melt and DFT then relaxed. One cell's values scatter about the glass's. Springs kept the hot anions from pairing. So fast a quench leaves more disorder than a real glass has, and the composition may really crystallise or unmix. VASP then calculated the cells in r²SCAN+rVV10 at one k-point, without spin. A cell counts as relaxed if no force is over 0.15 eV/Å. A learned potential proposes how the ions follow a strain or a field, and directions in which it slides are pinned. That can leave one cell's modulus a fifth too high. The moduli are Voigt's averages, an upper bound. Neighbours are counted within 1.32 times the cation's usual distance to its three nearest anions, and their means are over the cations. The mean bond length averages each kind of bond's median. The formation energy is from the elements' crystals and molecules, whose runs had their own cutoff and k-meshes, with no correction. The electrons' responses are plain r²SCAN's. The spectrum is of independent electrons on a finer mesh, with the empty bands raised by HSE06's shift. Tauc's line is fitted where α is 30,000 to 200,000 per cm, and no gap is given where it ends well below the cells' lowest transitions. The index is at 633 nm, from ε∞ in a finite field, with that spectrum's dispersion.", "check_against_measurements": {"summary": "Against measurements on dense films and bulk glasses of oxides and oxynitrides, this method's mean error, and its root-mean-square error in a change, were: density 1% low and 5% (45 cases); Young's modulus 18% low and 21% (29 cases); index 1% high and 3% (34 cases); dielectric constant κ 3% low and 37% (76 cases); Tauc gap 13% low and 23% (31 cases, and 1 with no value). Over amorphous materials of all sorts, they were 1% high and 2% for 50 bond lengths, and 1% high and 13% for 53 coordination numbers. No formation energy or thermal conductivity was compared.", "properties": {"density": {"bar": "met", "least_change_taken_as_resolved": "12%"}, "Young's modulus": {"bar": "missed, with an error in a change of 21% (23% among films), against a bar of 11% and 64% for predicting no change", "least_change_taken_as_resolved": "26%"}, "refractive index": {"bar": "missed, with an error in a change of 4.1% among films, against a bar of 3.5% and 19% for predicting no change", "least_change_taken_as_resolved": "7%"}, "dielectric constant κ": {"bar": "missed, with an error in a change of 37% (45% among films), against a bar of 15% and 90% for predicting no change", "least_change_taken_as_resolved": "57%"}, "mean bond length": {"bar": "missed, with an error in a change of 2.7% among films, against a bar of 2% and 22% for predicting no change", "least_change_taken_as_resolved": "4%"}, "mean coordination number": {"bar": "missed, with an error in a change of 13% (15% among films), against a bar of 10% and 69% for predicting no change", "least_change_taken_as_resolved": "17%"}}}, "atoms_in_the_cell": {"In": 18, "O": 56, "Zn": 29}, "density_g_per_cm3": 6.194, "youngs_modulus_gpa": 91.688, "mean_coordination": 4.638, "mean_bond_length_angstrom": 2.062, "formation_energy_ev_per_atom": -1.611, "bulk_modulus_gpa": 91.016, "shear_modulus_gpa": 34.415, "failures": [], "structure_from_the_learned_potential": {"cubic_cell_side_angstrom": 10.986, "positions_angstrom": {"In": [[10.347, 7.15, 3.259], [4.314, 6.298, 0.018], [8.057, 9.715, 3.999], [6.098, 1.01, 10.49], [7.717, 6.924, 1.617], [5.401, 7.862, 4.571], [0.349, 2.015, 6.811], [7.013, 4.387, 6.47], [0.503, 2.314, 10.328], [0.404, 10.34, 4.104], [1.767, 6.736, 8.172], [2.84, 1.144, 8.837], [4.82, 6.773, 7.749], [2.868, 8.233, 2.316], [7.467, 8.847, 9.889], [9.877, 5.054, 8.504], [10.458, 7.614, 0.047], [2.017, 2.2, 3.675]], "O": [[0.91, 9.195, 10.737], [8.48, 7.039, 10.322], [7.608, 1.871, 0.73], [7.117, 0.752, 4.049], [4.283, 9.475, 3.476], [6.368, 3.308, 3.366], [9.345, 6.55, 6.851], [2.736, 4.045, 4.592], [9.447, 3.114, 2.331], [9.9, 8.778, 4.821], [6.957, 8.973, 5.659], [3.7, 9.509, 0.888], [5.002, 0.271, 6.262], [2.569, 6.549, 1.107], [6.694, 10.15, 0.273], [10.829, 5.932, 1.346], [10.023, 3.714, 10.128], [7.863, 4.568, 8.338], [4.877, 1.481, 1.203], [1.244, 6.818, 6.157], [4.048, 8.228, 6.359], [9.397, 1.15, 6.603], [5.955, 7.434, 0.506], [9.374, 8.299, 1.73], [2.172, 3.883, 10.178], [9.527, 0.128, 3.363], [1.745, 0.196, 2.61], [1.775, 3.539, 2.061], [10.453, 0.794, 0.306], [7.359, 4.906, 0.751], [1.132, 8.332, 3.386], [3.91, 1.356, 3.857], [6.175, 6.258, 6.109], [3.373, 7.397, 9.345], [6.4, 8.211, 8.211], [0.84, 8.759, 7.887], [5.45, 3.07, 6.315], [3.685, 6.789, 3.76], [2.485, 2.239, 7.1], [0.624, 0.94, 8.647], [9.112, 9.68, 8.873], [2.012, 9.912, 5.437], [4.225, 4.488, 1.231], [5.286, 5.375, 9.365], [2.285, 1.237, 10.904], [3.261, 5.218, 7.508], [6.751, 8.41, 2.955], [6.731, 0.409, 8.543], [4.662, 2.246, 9.243], [8.512, 3.592, 5.275], [0.039, 5.311, 4.129], [0.314, 6.254, 9.541], [3.517, 10.207, 8.691], [0.428, 1.529, 4.785], [0.056, 4.15, 6.934], [8.427, 6.066, 3.406]], "Zn": [[1.045, 10.83, 0.866], [8.901, 1.574, 4.782], [7.168, 5.514, 9.874], [1.288, 5.293, 0.19], [8.138, 4.161, 3.399], [10.624, 8.076, 6.491], [7.689, 7.524, 6.736], [2.548, 9.525, 7.218], [3.745, 0.169, 2.156], [8.707, 3.509, 0.497], [9.289, 1.145, 1.729], [3.565, 3.625, 6.293], [3.238, 2.808, 0.716], [5.529, 1.588, 7.58], [6.534, 1.557, 2.365], [5.59, 1.825, 4.757], [5.6, 9.147, 1.499], [10.982, 10.077, 9.139], [3.113, 5.076, 2.837], [5.735, 9.755, 7.157], [5.943, 4.063, 1.718], [1.383, 5.004, 5.55], [3.799, 4.044, 9.048], [9.748, 5.067, 5.553], [2.877, 9.124, 10.167], [8.538, 0.243, 7.937], [3.717, 10.701, 4.938], [10.965, 4.27, 2.461], [2.419, 7.865, 5.038]]}}, "structure_relaxed_by_dft": {"cubic_cell_side_angstrom": 10.921, "positions_angstrom": {"In": [[10.286, 7.116, 3.242], [4.297, 6.269, 0.018], [8.002, 9.661, 4.02], [6.069, 1.016, 10.406], [7.651, 6.851, 1.639], [5.365, 7.809, 4.574], [0.325, 2.016, 6.771], [7.003, 4.375, 6.43], [0.518, 2.303, 10.279], [0.385, 10.292, 4.082], [1.752, 6.713, 8.117], [2.838, 1.138, 8.756], [4.787, 6.726, 7.696], [2.838, 8.212, 2.278], [7.376, 8.75, 9.901], [9.805, 5.047, 8.487], [10.373, 7.571, 0.031], [1.982, 2.208, 3.623]], "O": [[0.92, 9.114, 10.697], [8.432, 6.935, 10.23], [7.568, 1.881, 0.704], [7.085, 0.721, 4.03], [4.293, 9.44, 3.421], [6.327, 3.264, 3.37], [9.272, 6.509, 6.855], [2.722, 4.035, 4.523], [9.394, 3.034, 2.357], [9.828, 8.728, 4.814], [6.9, 8.955, 5.679], [3.677, 9.489, 0.865], [4.939, 0.292, 6.224], [2.541, 6.51, 1.106], [6.664, 10.125, 0.326], [10.741, 5.902, 1.351], [10.009, 3.735, 10.125], [7.827, 4.432, 8.314], [4.871, 1.526, 1.18], [1.206, 6.801, 6.118], [4.001, 8.184, 6.322], [9.357, 1.055, 6.527], [5.924, 7.438, 0.498], [9.282, 8.25, 1.706], [2.156, 3.85, 10.082], [9.477, 0.091, 3.293], [1.727, 0.22, 2.603], [1.734, 3.512, 1.986], [10.4, 0.747, 0.249], [7.295, 4.869, 0.786], [1.109, 8.317, 3.347], [3.882, 1.391, 3.811], [6.145, 6.229, 6.065], [3.359, 7.348, 9.29], [6.329, 8.148, 8.206], [0.841, 8.739, 7.868], [5.444, 3.069, 6.283], [3.653, 6.775, 3.729], [2.466, 2.238, 7.029], [0.629, 0.942, 8.587], [9.048, 9.538, 8.865], [1.986, 9.897, 5.396], [4.194, 4.478, 1.207], [5.251, 5.327, 9.299], [2.297, 1.204, 10.826], [3.233, 5.195, 7.415], [6.726, 8.317, 2.985], [6.688, 0.354, 8.483], [4.651, 2.235, 9.185], [8.502, 3.553, 5.264], [0.074, 5.288, 4.102], [0.323, 6.228, 9.493], [3.565, 10.153, 8.619], [0.367, 1.576, 4.73], [0.056, 4.141, 6.92], [8.393, 6.011, 3.425]], "Zn": [[1.066, 10.745, 0.862], [8.949, 1.592, 4.686], [7.121, 5.43, 9.817], [1.264, 5.248, 0.186], [8.078, 4.113, 3.394], [10.536, 8.063, 6.495], [7.643, 7.518, 6.752], [2.537, 9.483, 7.168], [3.72, 0.213, 2.108], [8.675, 3.512, 0.526], [9.215, 1.083, 1.66], [3.573, 3.594, 6.201], [3.229, 2.802, 0.678], [5.53, 1.591, 7.526], [6.525, 1.487, 2.353], [5.572, 1.813, 4.729], [5.568, 9.137, 1.571], [10.899, 10.052, 9.136], [3.07, 5.075, 2.795], [5.665, 9.726, 7.177], [5.88, 3.912, 1.675], [1.4, 4.976, 5.548], [3.77, 4.016, 8.948], [9.703, 5.07, 5.513], [2.871, 9.083, 10.084], [8.499, 0.139, 7.857], [3.692, 10.663, 4.878], [10.874, 4.239, 2.454], [2.38, 7.833, 4.998]]}}, "run_times": ["melt and quench on the learned potential PET-MAD-S 1.6, 6 runs (96 to 103 atoms): 2,367 to 6,053 s each on 16 vCPUs (AMD EPYC, Intel Xeon).", "r²SCAN+rVV10 relaxation in VASP, 6 runs (96 to 103 atoms): 803 to 4,917 s each on 16 vCPUs (AMD EPYC, Intel Xeon).", "r²SCAN response to a field in VASP, 4 runs (103 atoms): 1,888 to 3,755 s each on 16 vCPUs (AMD EPYC, Intel Xeon).", "r²SCAN+rVV10 force constants in VASP, 4 runs (103 atoms): 1,433 to 5,936 s each on 16 vCPUs (AMD EPYC, Intel Xeon).", "r²SCAN+rVV10 elastic constants in VASP, 6 runs (96 to 103 atoms): 2,633 to 9,313 s each on 16 vCPUs (AMD EPYC, Intel Xeon).", "HSE06 levels in VASP, 4 runs (103 atoms): 386 to 489 s each on 16 vCPUs (AMD EPYC, Intel Xeon).", "r²SCAN optical spectrum in VASP, 4 runs (103 atoms): 1,529 to 3,874 s each on 16 vCPUs (AMD EPYC, Intel Xeon).", "r²SCAN response to a field in VASP (again, by damped steps, as the Born charges had missed their sum rule) (103 atoms): 3,938 s on 16 vCPUs (AMD EPYC)."]}